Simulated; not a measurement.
{"formula": "Tl2GeF4", "space_group": "Fmm2", "property": "spin–orbit splittings at the band edges", "method": {"name": "r²SCAN with spin–orbit coupling", "program": "dft", "known_error": "In our tests on 11 semiconductors with no atom heavier than tellurium, r²SCAN's split-off energies were typically 5% under the measured ones (in Carrier and Wei, arXiv:cond-mat/0403409), while its gaps are usually too narrow, and its spin splittings have had only one test against measurement (Sakano et al., arXiv:1205.3005)."}, "notes": ["The bands, and so the gap, were made self-consistent with spin–orbit coupling, with no atom moved.", "Coordinates of k are in the reciprocal axes of the conventional cell.", "The remaining notes are on the crystal's structure and ground state.", "Without spin–orbit coupling, the gap in r²SCAN of a halide of Tl or Pb is typically about 10% too narrow.", "With spin–orbit coupling a gap in r²SCAN is usually too narrow, so it needn't be nearer the real one than the gap without."], "values": {"r²SCAN_gap_without_the_coupling_eV": 2.96, "r²SCAN_gap_with_the_coupling_eV": 2.67, "valence_top_at": "near k = (0.01, 0.01, 0.34)", "conduction_bottom_at": "near k = (0, 0.17, 1)", "valence_spin_splitting_meV": 0, "conduction_spin_splitting_meV": 79, "conduction_spin_splitting_coefficient_α_eV_Å": 0.36}, "structure": {"cell": {"a": 7.805, "b": 9.978, "c": 8.16}, "sites": [["Tl", "8b", 0.25, 0.25, 0], ["Ge", "4a", 0, 0, 0.2293], ["F", "8c", 0, 0.2053, 0.2797], ["F", "8d", 0.1764, 0, 0.3793]], "relaxed_in": "r²SCAN", "starting_structure": "a calculated one from the Alexandria database"}, "ground_state": {"method": "r²SCAN", "program": "dft", "energy_above_hull_meV_per_atom": 96, "magnetic_order": "none"}, "notes_on_the_results": {"notes": ["Without the coupling, the conduction edge at the zone-boundary point k = (0, 0, 1) has three levels within 715 meV. With it, the second pair of levels there lies 651 meV higher than the first, and the third 905 meV higher. The closest fit to one threefold level has a split-off energy of 526 meV. That doesn't count as a value, since levels so far apart may be unrelated, and fit by chance.", "Without the coupling, the valence edge isn't a threefold level that lies clear of the other bands, so it gets no split-off energy.", "Spins at the valence edge: the band's two branches lie within 1 meV of each other. The edge is a valley away from the k-points at which time reversal makes them meet, so it has no linear coefficient.", "Spins at the conduction edge: the band's two branches lie 79 meV apart. The edge lies 0.105 Å⁻¹ from the zone-boundary point k = (0, 0, 1), where time reversal makes them meet, and 18 meV lower than the band there. Near that point they part by 2αk, with a linear coefficient α of 0.36 eV Å along [0 1 0] and next to nothing across it. The spins keep mostly to one axis, along [1 0 0]. Their component along it makes up 100% of their squared length, with each direction of k weighted by its splitting squared. Rashba's pattern makes up 55% of the spins' squared length, with the same weights."]}, "run_times": {"this_property": ["r²SCAN+SOC single point with band energies (7 atoms, 4×4×4 k-mesh, with a search for the band edges over many further k-points): 18 s on 16 vCPUs (Intel Xeon)."]}}